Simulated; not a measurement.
{"formula": "Nb3N2", "space_group": "R-3c", "property": "relaxed structure and formation energy", "method": {"name": "r²SCAN", "program": "dft", "known_error": "On compounds other than oxides and halides in our tests, it missed measured formation enthalpies by 0.06 eV per atom and volumes by 1.6% on average. Its competing phases and elements may have used any of our builds. Put on one zero, their energies agreed within 0.13 meV per atom in nine of ten, but about one magnetic run in fifty ended in another state."}, "notes": ["A learned potential took the relaxation's first steps, and DFT finished it. No distortion of lower symmetry was looked for, except any that an order of spins or orbitals brings, so the crystal may be unstable against one.", "The hull is built from a list of measured and predicted phases of these elements, in the same method. Most of those were relaxed by a learned potential and then loosely by DFT, which in a few left the potential's cell as it was.", "In our tests the cohesive energies of 22 transition metals missed by 0.4 eV per atom on average, and a compound carries its elements' errors in proportion.", "The states at the Fermi level are averaged over about 0.1 eV.", "The formation energy is relative to bcc Nb and N₂ molecules.", "Our list of phases has no other structure of this formula, so none was compared."], "values": {"formation_energy_eV_per_atom": -1.133, "energy_above_hull_meV_per_atom": 34, "cohesive_energy_eV_per_atom": 6.91, "band_gap_eV": 0.0, "states_at_fermi_level_per_eV_per_atom": 0.51, "unenhanced_sommerfeld_coefficient_mJ_per_K2_per_mol_of_atoms": 1.19, "density_g_per_cm3": 8.2, "volume_Å3_per_atom": 12.43, "magnetic_order": "none", "dimensions_of_bonding": 3, "is_polar": false, "nearest_neighbours_Å": {"Nb–N": 2.14}, "neighbours": {"Nb": "4 N (2 at 2.14 and 2 at 2.21 Å) and 12 Nb at 2.97 to 3.14 Å", "N": "6 Nb (3 at 2.14 and 3 at 2.21 Å)"}, "lowest_mixture_of_other_formulas": [{"formula": "Nb2N", "space_group": "P-31m", "share_of_atoms": 0.6, "formation_energy_eV_per_atom": -1.052, "structure_is_from": "the Materials Project"}, {"formula": "NbN", "space_group": "P-62m", "share_of_atoms": 0.4, "formation_energy_eV_per_atom": -1.338, "structure_is_by_analogy": true}], "energy_above_that_mixture_meV_per_atom": 34}, "structure": {"cell": {"a": 5.259, "c": 15.57}, "sites": [["Nb", "18e", 0.3263, 0, 0.25], ["N", "12c", 0, 0, 0.1605]], "relaxed_in": "r²SCAN", "before_relaxation": {"source": "a calculated one from the Alexandria database", "space_group": "R-3c", "cell": {"a": 5.309, "c": 15.635}, "sites": [["Nb", "18e", 0.3264, 0, 0.25], ["N", "12c", 0, 0, 0.1604]]}}, "notes_on_the_results": {"notes": ["Through its 4 N, Nb shares edges with 4 Nb, and corners with 12 Nb (Nb–N–Nb 92 to 175°).", "No lower state came from starting with parallel spins."]}, "run_times": {"relaxation_and_ground_state": ["The learned potential PET-MAD, first guess at the structure, which DFT may not use (10 atoms): 13 s on 4 vCPUs (Intel Xeon).", "r²SCAN single point, 5 runs (10 atoms): from 6 s (320 k-points, light settings) to 13 s (800 k-points) on 4 vCPUs (AMD EPYC), summing to 46 s.", "r²SCAN relaxation, 2 runs (10 atoms): 5 s (7×7×7 k-mesh, 5 steps) and 7 s (800 k-points, 4 steps) on 16 vCPUs (AMD EPYC).", "r²SCAN single point with band energies (10 atoms, 432 k-points, bands at 209 k-points): 7 s on 16 vCPUs (AMD EPYC).", "Together these used 9.0 vCPU-minutes."]}}